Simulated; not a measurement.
{"formula": "Li2ZnRhF8", "space_group": "Cmmm", "property": "Bader charges", "method": {"name": "r²SCAN, with Bader's analysis of the density", "program": "our DFT code", "known_error": "In our tests on over 100 crystals, our DFT code's and VASP's mean charges of an element differed by 0.01 e in the median, and by about 0.3 e at most, in perchlorates, where our DFT code's match a calculation with all the electrons."}, "notes": ["Sites are numbered by element in the order of the structure's list, and are given only where an element's atoms differ by 0.05 e or more.", "A Bader charge is not an oxidation state: in a salt it's usually smaller, and in an alloy it also counts how the atoms share the space.", "Our own script averages the atoms' charges, and gives any maximum of the density on a bond between two like atoms of a non-metal or metalloid to those atoms.", "The remaining notes are on the crystal's structure and ground state.", "r²SCAN can choose the wrong magnetic order, or give one to a crystal that really has none."], "caution": "The crystal's structure or ground state is in some doubt; see the notes after the results.", "structure": {"cell": {"a": 6.366, "b": 6.657, "c": 6.281}, "sites": [["Li", "4k", 0, 0, 0.2263], ["Zn", "2b", 0.5, 0, 0], ["Rh", "2c", 0.5, 0, 0.5], ["F", "4g", 0.2032, 0, 0], ["F", "4h", 0.2034, 0, 0.5], ["F", "8n", 0, 0.3052, 0.2712]], "relaxed_in": "r²SCAN", "starting_structure": "a calculated one from the Alexandria database"}, "values": {"mean_charges_e": {"Li": 0.92, "Zn": 1.51, "Rh": 2.02, "F": -0.67}, "charges_of_unlike_sites_e": {"F1": -0.81, "F2": -0.61, "F3": -0.64}, "mean_basin_volumes_Å3": {"Li": 3.0, "Zn": 9.1, "Rh": 10.4, "F": 13.4}}, "ground_state": {"method": "r²SCAN", "program": "our DFT code", "energy_above_hull_meV_per_atom": 37, "magnetic_order": "ferromagnetic", "kind_of_order_is_decided_in_this_method": false}, "notes_on_the_results": {"notes": ["The remaining notes are on the crystal's structure and ground state.", "The magnetic order is undecided, since the lowest states are too close to rank with confidence.", "The gap depends on the order: in r²SCAN and on the same k-points, another state, with opposed spins and no net moment, has a gap that is 0.09 eV wider.", "Without a U, the gap in r²SCAN of a compound with moments on an open d shell can be several times too narrow.", "The ground state leaves out spin–orbit coupling, which is strong on Rh, and can change or remove the moments, and with them the order and any gap."]}, "run_times": {"this_property": ["Our DFT code, r²SCAN single point with Bader charges (12 atoms, 300 k-points, spin-polarised): 59 s on 4 vCPUs (Intel Xeon)."]}}